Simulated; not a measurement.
{"material": "Au(111) on LaOBr(001) (matlockite structure)", "family": "metal films on oxides and halides", "design": {"metal": "Au(111)", "substrate": "LaOBr(001)"}, "interface": "Au(111) on LaOBr(001) (matlockite structure)", "metal_structure": "fcc", "model": "A clean film on a clean face, at 0 K. It is strained to a common cell with at least six of its atoms to a layer, and never to a smaller one or a multiple of that, even where the two lattices match, so it usually meets the face at many different sites. The work of adhesion is the work to part them, or twice the metal's surface energy if that is less. The contact angle follows from it by the Young–Dupré equation.", "method": "r²SCAN+rVV10 with PAW, in the DFT code. The learned potential PET-MAD searched for the face's reconstruction and the film's placing, and DFT relaxed the lowest that it found, with the ceramic's lower half held and the film's outer layers rigid. There is no dipole correction. Each material's crystal, the ceramic's surface energy and the metal's were calculated once beforehand, and aren't among this design's timed runs. The crystals are from the DFT code, and a surface energy whose method isn't given above is from the DFT code.", "check_against_measurements": {"summary": "The work of adhesion was compared with published wetting, mostly read at second hand (Harding 1970, Ogino 1973, Li 1992, Gladkikh 2015, and others). Nearly all is of liquid drops, whose works were divided by 0.78, the median ratio of the liquids' measured tensions to the calculated surface energies. On 46 pairs, changes were 0.73 J/m² off, against 0.84 for predicting none, but changes of substrate alone were no better than predicting none, and Fe, Co and Ni on silica came out about 1 J/m² too low. So the least change is supported only for a change of metal. A single contact angle, fitted to all pairs, does better, at 0.60. Pairs that reacted in the laboratory were left out, though some are allowed here, such as Ti on MgO. The angle was not scored, and the height and the barrier are unchecked. Three pairs that were found later, on Y₂O₃ and BaTiO₃, were missed by 0.4 to 0.6 J/m², and leave those figures nearly as they are. Only 16 of the listed crystals were compared, so the rest are unchecked, as are films of Sb, Bi and compounds.", "properties": {"work of adhesion": {"bar": "missed, with an error in a change of 0.73 J/m² where at most 0.45 was allowed, and 73% of signs right where 80% were needed", "least_change_taken_as_resolved": "0.8 J/m²"}}, "failed": {"a work of adhesion's change between two substrates": "an error in a change of 0.68 J/m², against a bar of 0.45 and 0.60 for predicting no change"}}, "work_of_adhesion_J_per_m2": 0.39, "work_to_part_J_per_m2": 0.39, "work_to_part_before_sides_relax_J_per_m2": 0.39, "work_to_part_by_PET_MAD_J_per_m2": 0.03, "given_back_as_sides_relax_J_per_m2": {"film": 0.0, "ceramic": 0.0}, "contact_angle_degrees": 133, "metal_surface_energy_J_per_m2": 1.22, "ceramic_surface_energy_mean_of_both_faces_J_per_m2": 0.23, "first_layer_above_highest_ceramic_atom_angstrom": 3.15, "first_layer_to_nearest_ceramic_atom": {"Au–Br": {"least_angstrom": 3.25, "mean_angstrom": 3.57, "film_atoms": 12, "film_atoms_near_the_least": 7, "near_means_within_angstrom": 0.35}, "Au–La": {"least_angstrom": 4.76, "mean_angstrom": 4.99, "film_atoms": 12, "film_atoms_near_the_least": 7, "near_means_within_angstrom": 0.35}, "Au–O": {"least_angstrom": 5.95, "mean_angstrom": 6.0, "film_atoms": 12, "film_atoms_near_the_least": 12, "near_means_within_angstrom": 0.35}}, "in_the_top_angstrom_of_a_cell_of_the_bare_face": "1 Br", "area_angstrom2": 85.8, "film_principal_strains": [0.0105, -0.0276], "angle_as_laid_between_film_shortest_in_plane_bond_and_face_shortest_repeat_degrees": 14.0, "k_mesh": [5, 2, 1], "electron_barrier_with_HSE06_edges_eV": 2.12, "ceramic_HSE06_gap_on_its_mesh_eV": 5.19, "barrier_range_over_the_middle_atoms_eV": 0.05, "barrier_definition": "The bulk's HSE06 conduction edge, lined up on the electrostatic potential at the slab's middle atoms, less the slab's r²SCAN+rVV10 Fermi level. The range is the span of those atoms' line-ups. That span is between single sites of a thin, relaxed slab, and isn't the mean's error. In 173 test designs the innermost atoms alone moved the mean by at most about 0.25 eV.", "crystals": ["LaOBr is indexed in P4/nmm, with a = 4.143 Å, c = 7.410 Å, as DFT relaxed it. It started from the Crystallography Open Database's entry 1530049, which PET-MAD relaxed first."], "structure_relaxed_by_PET_MAD": {"cell_angstrom": [[4.143, 4.143, 0.0], [-12.43, 8.287, 0.0], [0.0, 0.0, 34.543]], "elements": ["Br", "Br", "Br", "Br", "Br", "La", "La", "La", "La", "La", "O", "O", "O", "O", "O", "O", "O", "O", "O", "O", "La", "La", "La", "La", "La", "Br", "Br", "Br", "Br", "Br", "Br", "Br", "Br", "Br", "Br", "La", "La", "La", "La", "La", "O", "O", "O", "O", "O", "O", "O", "O", "O", "O", "La", "La", "La", "La", "La", "Br", "Br", "Br", "Br", "Br", "Au", "Au", "Au", "Au", "Au", "Au", "Au", "Au", "Au", "Au", "Au", "Au", "Au", "Au", "Au", "Au", "Au", "Au", "Au", "Au", "Au", "Au", "Au", "Au", "Au", "Au", "Au", "Au", "Au", "Au", "Au", "Au", "Au", "Au", "Au", "Au", "Au", "Au", "Au", "Au", "Au", "Au", "Au", "Au", "Au", "Au", "Au", "Au"], "positions_angstrom": [[-6.217, 8.285, 5.5], [-2.073, 4.141, 5.5], [-2.073, 8.285, 5.5], [-10.36, 8.285, 5.5], [2.07, 4.141, 5.5], [-8.289, 10.357, 7.087], [-4.145, 6.213, 7.087], [-8.289, 6.213, 7.087], [-0.002, 2.07, 7.087], [-0.002, 6.213, 7.087], [-8.289, 8.285, 8.278], [-4.146, 4.142, 8.278], [-4.146, 8.285, 8.278], [4.141, 4.142, 8.278], [-0.002, 4.142, 8.278], [-6.217, 10.357, 8.278], [-2.074, 6.214, 8.278], [-6.217, 6.214, 8.278], [2.07, 2.07, 8.278], [-2.074, 2.07, 8.278], [-6.217, 8.285, 9.472], [-2.074, 4.142, 9.472], [-2.074, 8.285, 9.472], [-10.36, 8.285, 9.472], [2.07, 4.142, 9.472], [-8.287, 10.359, 10.97], [-4.143, 6.215, 10.97], [-8.287, 6.215, 10.97], [0.0, 2.072, 10.97], [0.0, 6.215, 10.97], [-6.21, 8.279, 13.073], [-2.074, 4.147, 13.082], [-6.209, 4.139, 13.081], [-10.356, 8.288, 13.066], [2.066, 4.147, 13.073], [-8.282, 10.359, 14.562], [-4.138, 6.212, 14.593], [-8.28, 6.206, 14.574], [-0.006, 2.075, 14.575], [0.001, 6.216, 14.595], [-8.282, 8.287, 15.774], [-4.136, 4.144, 15.804], [-4.136, 8.287, 15.794], [4.151, 4.142, 15.774], [0.005, 4.141, 15.796], [-6.21, 10.357, 15.774], [-2.064, 6.214, 15.804], [-6.211, 6.212, 15.794], [2.079, 2.069, 15.773], [-2.065, 2.072, 15.794], [-6.221, 8.292, 16.973], [-2.066, 4.143, 17.002], [-2.068, 8.29, 17.001], [-10.352, 8.288, 16.967], [2.082, 4.134, 16.974], [-8.268, 10.37, 18.542], [-4.143, 6.234, 18.554], [-8.308, 6.213, 18.547], [0.005, 2.046, 18.546], [0.022, 6.21, 18.555], [1.286, 6.09, 21.752], [-6.316, 15.771, 21.712], [-1.487, 6.798, 21.711], [3.345, 8.171, 21.714], [-8.382, 13.687, 21.747], [-4.934, 10.242, 21.746], [-0.104, 11.621, 21.751], [0.604, 8.848, 21.708], [-7.696, 10.926, 21.742], [-2.851, 12.306, 21.708], [-2.164, 9.537, 21.71], [-5.626, 12.996, 21.703], [1.756, 7.689, 24.223], [-9.985, 13.21, 24.226], [-1.004, 8.376, 24.216], [-0.319, 5.614, 24.22], [-7.91, 15.285, 24.218], [-4.456, 11.831, 24.215], [-3.768, 9.07, 24.225], [1.066, 10.448, 24.22], [-7.221, 12.522, 24.221], [-6.533, 9.757, 24.222], [-1.698, 11.135, 24.22], [-5.152, 14.588, 24.215], [2.224, 9.286, 26.676], [2.915, 6.524, 26.676], [-0.538, 9.977, 26.676], [0.152, 7.214, 26.676], [0.843, 4.452, 26.676], [-3.991, 13.43, 26.676], [-3.301, 10.667, 26.676], [-2.61, 7.905, 26.676], [-6.753, 14.12, 26.676], [-6.063, 11.358, 26.676], [-5.372, 8.596, 26.676], [-8.825, 12.048, 26.676], [1.303, 6.064, 29.043], [-6.293, 15.732, 29.043], [-1.459, 6.754, 29.043], [3.375, 8.135, 29.043], [-8.365, 13.66, 29.043], [-4.912, 10.207, 29.043], [-0.078, 11.588, 29.043], [0.613, 8.826, 29.043], [-7.674, 10.898, 29.043], [-2.84, 12.279, 29.043], [-2.15, 9.516, 29.043], [-5.602, 12.969, 29.043]]}, "structure_relaxed_by_DFT": {"cell_angstrom": [[4.143, 4.143, 0.0], [-12.43, 8.287, 0.0], [0.0, 0.0, 34.543]], "elements": ["Br", "Br", "Br", "Br", "Br", "La", "La", "La", "La", "La", "O", "O", "O", "O", "O", "O", "O", "O", "O", "O", "La", "La", "La", "La", "La", "Br", "Br", "Br", "Br", "Br", "Br", "Br", "Br", "Br", "Br", "La", "La", "La", "La", "La", "O", "O", "O", "O", "O", "O", "O", "O", "O", "O", "La", "La", "La", "La", "La", "Br", "Br", "Br", "Br", "Br", "Au", "Au", "Au", "Au", "Au", "Au", "Au", "Au", "Au", "Au", "Au", "Au", "Au", "Au", "Au", "Au", "Au", "Au", "Au", "Au", "Au", "Au", "Au", "Au", "Au", "Au", "Au", "Au", "Au", "Au", "Au", "Au", "Au", "Au", "Au", "Au", "Au", "Au", "Au", "Au", "Au", "Au", "Au", "Au", "Au", "Au", "Au", "Au"], "positions_angstrom": [[-6.217, 8.285, 5.5], [-2.073, 4.141, 5.5], [-2.073, 8.285, 5.5], [-10.36, 8.285, 5.5], [2.07, 4.141, 5.5], [-8.289, 10.357, 7.087], [-4.145, 6.213, 7.087], [-8.289, 6.213, 7.087], [-0.002, 2.07, 7.087], [-0.002, 6.213, 7.087], [-8.289, 8.285, 8.278], [-4.146, 4.142, 8.278], [-4.146, 8.285, 8.278], [4.141, 4.142, 8.278], [-0.002, 4.142, 8.278], [-6.217, 10.357, 8.278], [-2.074, 6.214, 8.278], [-6.217, 6.214, 8.278], [2.07, 2.07, 8.278], [-2.074, 2.07, 8.278], [-6.217, 8.285, 9.472], [-2.074, 4.142, 9.472], [-2.074, 8.285, 9.472], [-10.36, 8.285, 9.472], [2.07, 4.142, 9.472], [-8.287, 10.359, 10.97], [-4.143, 6.215, 10.97], [-8.287, 6.215, 10.97], [0.0, 2.072, 10.97], [0.0, 6.215, 10.97], [-6.215, 8.286, 13.021], [-2.072, 4.144, 13.021], [-6.215, 4.143, 13.021], [-10.359, 8.287, 13.02], [2.071, 4.144, 13.021], [-8.288, 10.358, 14.511], [-4.144, 6.215, 14.513], [-8.287, 6.215, 14.511], [-0.0, 2.072, 14.512], [-0.0, 6.215, 14.513], [-8.287, 8.287, 15.709], [-4.144, 4.144, 15.709], [-4.144, 8.287, 15.708], [4.143, 4.143, 15.706], [-0.0, 4.142, 15.71], [-6.216, 10.358, 15.706], [-2.072, 6.215, 15.708], [-6.217, 6.215, 15.71], [2.072, 2.072, 15.709], [-2.072, 2.072, 15.708], [-6.216, 8.288, 16.899], [-2.072, 4.143, 16.9], [-2.072, 8.286, 16.899], [-10.36, 8.286, 16.898], [2.072, 4.144, 16.899], [-8.282, 10.364, 18.45], [-4.143, 6.219, 18.447], [-8.296, 6.214, 18.449], [-0.0, 2.064, 18.45], [0.002, 6.214, 18.448], [1.285, 6.085, 21.601], [-6.325, 15.765, 21.596], [-1.496, 6.789, 21.602], [3.338, 8.168, 21.601], [-8.389, 13.68, 21.601], [-4.942, 10.235, 21.601], [-0.11, 11.62, 21.603], [0.592, 8.841, 21.601], [-7.699, 10.922, 21.601], [-2.861, 12.3, 21.596], [-2.17, 9.536, 21.6], [-5.633, 12.993, 21.595], [1.756, 7.682, 24.033], [-9.984, 13.21, 24.031], [-1.004, 8.374, 24.032], [-0.316, 5.613, 24.032], [-7.912, 15.28, 24.029], [-4.457, 11.828, 24.028], [-3.771, 9.068, 24.032], [1.063, 10.447, 24.033], [-7.224, 12.52, 24.029], [-6.533, 9.758, 24.03], [-1.696, 11.134, 24.03], [-5.15, 14.588, 24.027], [2.225, 9.287, 26.398], [2.916, 6.525, 26.398], [-0.537, 9.978, 26.398], [0.154, 7.215, 26.398], [0.844, 4.453, 26.398], [-3.99, 13.431, 26.398], [-3.299, 10.668, 26.398], [-2.609, 7.906, 26.398], [-6.752, 14.121, 26.398], [-6.062, 11.359, 26.398], [-5.371, 8.597, 26.398], [-8.824, 12.049, 26.398], [1.304, 6.064, 28.766], [-6.292, 15.732, 28.766], [-1.458, 6.755, 28.766], [3.376, 8.136, 28.766], [-8.364, 13.661, 28.766], [-4.911, 10.208, 28.766], [-0.077, 11.589, 28.766], [0.614, 8.827, 28.766], [-7.673, 10.898, 28.766], [-2.839, 12.28, 28.766], [-2.148, 9.517, 28.766], [-5.601, 12.97, 28.766]]}, "run_times": ["search of a film's placings with PET-MAD (108 atoms): 54 s on 16 vCPUs (Intel Xeon).", "r²SCAN+rVV10 relaxation of a slab, 5 runs (48 to 108 atoms): 52 to 302 s each on 16 vCPUs (AMD EPYC, Intel Xeon).", "r²SCAN+rVV10 relaxation of a joined cell (108 atoms): 910 s on 16 vCPUs (AMD EPYC).", "r²SCAN+rVV10 relaxation of a bare slab, 2 runs (60 atoms): 80 to 95 s each on 16 vCPUs (AMD EPYC).", "r²SCAN+rVV10 relaxation of a bare film in the DFT code, 2 runs (48 atoms): 146 to 242 s each on 16 vCPUs (AMD EPYC, Intel Xeon).", "r²SCAN+rVV10 single point of a crystal (6 atoms): 7 s on 16 vCPUs (AMD EPYC).", "HSE06 single point of a crystal (6 atoms): 12 s on 16 vCPUs (AMD EPYC).", "r²SCAN+rVV10 single point of a joined cell (108 atoms): 171 s on 16 vCPUs (AMD EPYC)."]}